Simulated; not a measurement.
{"fragment": "CH3CH(CH3)NCCH2", "formula": "C5H9N", "face": "η₂-CuAl(001)", "about": "Part of a network of reactions for the thermal atomic layer deposition of CuAl on itself. The slab was cut from the crystal at rev-vdW-DF2's lattice (a = 12.064, b = 4.085, c = 6.914 Å), and is 11.3 Å thick, with its lowest 70% of atoms held and Al and Cu outermost. That cell is monoclinic, with β = 124.9°. In rev-vdW-DF2 it had the lowest surface energy of 43 endings of 6 low-index faces that aren't polar, each in its smallest cell, at chemical potentials midway between those of the film's equilibria with its two neighbouring solids. In rev-vdW-DF2's tests of this slab with Cl, CO and an adatom, a finer k-mesh than the energies' moved an energy of adsorption by up to 0.02 eV (1.6%), a wider cell (where the site was the same) by 0.01 eV (1.1%), and more held layers by 0.05 eV (3.6%), where the percentages are of those energies' mean size. The film is taken to be this form of the crystal, though it may grow in another, or be amorphous.", "method": "Plane-wave PAW DFT. rev-vdW-DF2 made the structures and vibrations, from starts that learned potentials proposed, and r²SCAN+rVV10, optB88-vdW and RPBE are single points on those structures. optB88-vdW is close kin to rev-vdW-DF2, so their agreement shows little, and RPBE has no dispersion, so it binds large fragments too weakly. A star marks what is adsorbed. Each fragment is alone in its cell on a clean face, where a film that grows is crowded and rough. Energies are electronic, with no zero-point energy unless they say so. The slab is Al60Cu55, with its lowest 80 atoms held, in a cell of 1.23 nm² by 30 Å, with a dipole correction. Its k-mesh is 2×2 shifted for structures and 3×3 shifted for energies, which are extrapolated from a Gaussian smearing of 0.2 eV. Each energy had a search for lower electronic states. rev-vdW-DF2's also tested for a magnet, and the other methods have spin only where it found one. Free molecules and solids were relaxed in rev-vdW-DF2 too, in cells and meshes of their own, and each method has one cutoff for them and the slab. Atoms count as bonded within 1.22 times the sum of their covalent radii plus 0.1 Å, and hollows of different stacking aren't told apart. Wavenumbers are with the slab held still, so by the reduced mass the stretch of a bond to one of its atoms is too low, by up to about half where that atom is much the lighter.", "search": "The learned potential PET-MAD relaxed 112 starts, which were made by docking it at random sites. It then tried 96 changes to the lowest. Another learned potential relaxed 144 more starts. DFT relaxed 5 of the proposed structures.", "known_errors": ["Against 9 binding energies of H, O and small molecules on Ru, Rh and Ir, derived from measurements, the mean absolute error was 0.33 eV (29% of the mean size) in rev-vdW-DF2, 0.49 (43%) in r²SCAN+rVV10, 0.33 (29%) in optB88-vdW and 0.29 (25%) in RPBE. In rev-vdW-DF2, all of them were too strong. RPBE's error is mostly that of NH₃ and two alkanes, which it binds too weakly or not at all. In rev-vdW-DF2, 7 differences between them of over 0.2 eV (0.61 on average) were 25% off, and 100% had the right sign. So rev-vdW-DF2 missed our pass mark (0.2 eV and 25%, with differences under 50% off and 85% right in sign). Trends between faces are barely tested. No measured case had a halogen, a precursor or a large ligand, or was on Mo or a compound.", "A random 75 early fragments were searched again, about three times as hard and from another seed. In rev-vdW-DF2 that found a state over 0.1 eV lower (3% of a mean formation energy) in 6 of them, by at most 0.8 eV. The larger ones among them had had about 50 to 65 starts on PET-MAD, where later ones have 112."], "adsorption_energy_eV": {"reaction": "CH3CH(CH3)NCCH2(g) → CH3CH(CH3)NCCH2*", "rev-vdW-DF2": -2.71, "r²SCAN+rVV10": -2.79, "optB88-vdW": -2.86, "RPBE": -1.51, "range": "1.35 eV, 55% of their mean size (0.15 eV without RPBE)", "signs": "agree"}, "formation_energy_eV": {"reaction": "5 CH4(g) + NH3(g) → CH3CH(CH3)NCCH2* + 7 H2(g)", "rev-vdW-DF2": 3.45, "r²SCAN+rVV10": 4.11, "optB88-vdW": 3.22, "RPBE": 5.27, "range": "2.05 eV, 51% of their mean size (0.89 eV without RPBE)", "signs": "agree"}, "desorption": {"about": "Whole, by detailed balance with an ideal gas, assuming that every collision sticks with no barrier, on 15 sites a nm². It may react sooner. The adsorbate's atoms vibrate harmonically on a rigid slab, with imaginary modes and those under 50 cm⁻¹ raised to that, which understates the entropy of what is loosely bound.", "°C": [200, 300, 400], "rev-vdW-DF2_zero_point_change_on_adsorbing_eV": 0.06, "free_energy_of_adsorption_at_10_Pa_eV": {"rev-vdW-DF2": [-1.19, -0.88, -0.58], "r²SCAN+rVV10": [-1.28, -0.97, -0.66], "optB88-vdW": [-1.35, -1.04, -0.73], "RPBE": [0.0, 0.31, 0.61]}, "log10_rate_constant_per_s": {"rev-vdW-DF2": [-8.8, -3.9, -0.5], "r²SCAN+rVV10": [-9.6, -4.6, -1.1], "optB88-vdW": [-10.4, -5.2, -1.6], "RPBE": [3.9, 6.6, 8.5], "range": [14.3, 11.8, 10.1], "range_without_RPBE": [1.6, 1.3, 1.1]}}, "in_rev-vdW-DF2": {"bonded": "C to 1 Al (×2); N to 1 Al", "bonds_to_the_slab_Å": {"C1–Al(s)": [2.19], "C4–Al(s)": [2.06], "N5–Al(s)": [1.96]}, "own_bonds_Å": {"C1–C4": 1.44, "C4–N5": 1.35, "N5–C6": 1.49, "C6–C8": 1.53, "C6–C12": 1.53}, "bader_charge_e": -1.59, "bader_charges_e": {"C1": -0.5, "C4": -0.08, "N5": -1.36, "C6": 0.33, "C8": 0.01, "C12": 0.02}, "work_function_eV": {"clean": 4.09, "with_it": 3.79}, "largest_move_of_a_slab_atom_Å": 0.42, "wavenumbers_cm-1": "53 86 107 159 175 223 244 255 306 330 381 390 467 550 644 743 818 864 899 904 921 1007 1096 1108 1138 1165 1304 1317 1332 1343 1363 1416 1424 1429 1439 1448 2919 2928 2931 2967 2991 2997 3000 3018 3038", "poses_and_their_eV_above_it_on_the_structures_mesh": [["C to 1 Al (×2); N to 1 Al", 0.0], ["C to 1 Al (×2); N to 1 Al", 0.03], ["C to 1 Al (×2); N to 1 Al", 0.11], ["C to 1 Al; C to 2 Al and 1 Cu; N to 1 Al", 0.37], ["C to 1 Al; C to 2 Al and 1 Cu; N to 1 Al", 0.38]], "structure_Å": "C1 0.00 0.00 2.13; H2 1.05 0.33 2.16; H3 -0.27 -0.64 2.98; C4 -0.94 0.95 1.61; N5 -2.26 0.94 1.89; C6 -2.74 0.39 3.19; H7 -1.91 0.53 3.90; C8 -3.10 -1.10 3.17; H9 -4.03 -1.28 2.61; H10 -3.26 -1.46 4.20; H11 -2.31 -1.72 2.71; C12 -3.93 1.23 3.64; H13 -3.65 2.29 3.71; H14 -4.76 1.14 2.93; H15 -4.29 0.90 4.63; Al(s) 0.02 -1.19 0.29; Al(s) -0.27 2.19 0.11; Al(s) -3.32 0.84 0.25"}, "run_times": ["a search for a fragment's poses with the learned potential PET-MAD (130 atoms): 1,800 s on 16 vCPUs (Intel Xeon).", "relaxations with a learned potential, and not DFT (130 atoms): 39 s on one shared H100.", "rev-vdW-DF2 relaxation of a slab, 6 runs (115 to 130 atoms): 109 to 686 s each on 16 vCPUs (AMD EPYC, Intel Xeon).", "rev-vdW-DF2 single point on a slab, with a search for lower electronic states, 3 runs (115 to 130 atoms): 36 to 521 s each on 16 vCPUs (AMD EPYC).", "r²SCAN+rVV10 single point on a slab, with a search for lower electronic states, 2 runs (115 to 130 atoms): 228 to 560 s each on 16 vCPUs (AMD EPYC, Intel Xeon).", "optB88-vdW single point on a slab, with a search for lower electronic states, 2 runs (115 to 130 atoms): 105 to 135 s each on 16 vCPUs (Intel Xeon).", "RPBE single point on a slab, with a search for lower electronic states, 2 runs (115 to 130 atoms): 68 to 85 s each on 16 vCPUs (AMD EPYC).", "rev-vdW-DF2 force constants of an adsorbate by finite differences in the DFT code, 3 runs (130 atoms): 594 to 914 s each on 16 vCPUs (AMD EPYC, Intel Xeon)."]}